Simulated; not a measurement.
{"title": "On α-AlF₃(01-12) with one added AlF₃ unit, SnCl₄ hands one Cl to one Al atom, and leaves with one of the surface's halogen atoms", "sort": "barrier of a ligand exchange", "process": "A model of a step in thermal atomic layer etching. Materials and reagents are varied systematically, so this pair needn't be a known or workable etch.", "equation": "F* + SnCl₄ → Cl* + SnFCl₃", "notation": "A star marks what is bound to the surface. Each gas is the one written molecule, though some would condense or form dimers, as those of Al and Ga do strongly.", "surface": "α-AlF₃(01-12) with one added AlF₃ unit. The reacting atom is the added Al. It starts with 5 F as neighbours, of which 1 F is terminal. Only paths that hand the ligand to that atom were searched.", "series": [{"series": "On fluorides and fluorinated surfaces, SnCl₄ hands one Cl to a metal atom, and leaves with one of the surface's halogen atoms", "what_changes": "the surface", "here": "α-AlF₃(01-12) with one added AlF₃ unit"}, {"series": "On surfaces of AlF₃, SnCl₄ hands one Cl to a metal atom, and leaves with one of the surface's halogen atoms", "what_changes": "the face or the site", "here": "α-AlF₃(01-12) with one added AlF₃ unit"}, {"series": "On α-AlF₃(01-12) with one added AlF₃ unit, a reagent hands one Cl to one Al atom, and leaves with one of the surface's halogen atoms", "what_changes": "the reagent", "here": "SnCl₄"}, {"series": "On α-AlF₃(01-12) with one added AlF₃ unit, MCl₄ hands one Cl to one Al atom, and leaves with one of the surface's halogen atoms", "what_changes": "the central atom M", "here": "Sn"}], "method": {"slab": "The slab was cut from the crystal, at r²SCAN+rVV10's lattice, as a stoichiometric and nonpolar one whose ending the learned potential PET-MAD chose. Both its sides were relaxed in r²SCAN+rVV10 before its lowest atoms were held. One formula unit was then put on top, in the lowest place that the potential found, as a model of a rough surface. For this record DFT relaxed all but the 56 held atoms of the slab's 196 (Al₄₉F₁₄₇), in a periodic cell of 13.87 by 13.87 Å at 88° (1.92 nm²) that is 30 Å high.", "dft": "Plane-wave PAW DFT, with a cutoff of 570 eV (around which the plane waves fade out), the Γ point alone, Gaussian smearing of 0.02 eV and a dipole correction. Each gas is one molecule in a box, at the same cutoff. Structures were converged on r²SCAN+rVV10's own forces, to 0.03 eV/Å unless a doubt says otherwise, by our optimiser, in which a learned potential only chooses the next point. Each energy is then a single point with a search for lower electronic states, magnetic ones included. The values in HSE06-D3(BJ), rev-vdW-DF2, RPBE and ωB97M-V are such single points on r²SCAN+rVV10's structures, and not those methods' own minima or saddles. RPBE has no dispersion term, so can put a state that dispersion binds, as it does a large adsorbed molecule, far too high.", "search": "Paths were searched with the potential PET-MAD (PET-MAD-S 1.6, learned from r²SCAN without spin), with D3(BJ) added. From 60 choices of reacting atoms it relaxed 220 poses with the bonds half made, tried to climb from 32 of them to saddles, and drove the bonds from 20 other starts, and found 20 paths, repeats included. The choices were of these sorts: Sn goes to a terminal F of the same Al atom; Sn goes to a bridging F of the same Al atom; Sn goes to a bridging F that isn't bonded to that Al atom. 4 of the lowest paths were then tried in DFT. The record gives one that runs downhill from the gas if there is one, and otherwise the lowest, preferring those without side reactions. Each saddle has a negative curvature in DFT, and was followed down on both sides. A lower path, or another reaction altogether, may exist. Any barrier between the gas and the path's start wasn't searched for in DFT. Where a path's products lie above its saddle, it was ranked mostly by their energy in the potential. The potential also searched for deeper bound states, from about 30 starts in which the ligand had already passed. In r²SCAN+rVV10, none had a rise to the products over 0.1 eV above the path's largest.", "zero_point_terms": "They are harmonic, from the vibrations of 11 atoms at and around the reacting bonds, with all the others held.", "warnings": "The optimiser's points go through the program's interface for dynamics, which can warn of a trajectory's energy whenever the search jumps to an unrelated structure. A real change of electronic state at a given structure shows against its single point, and is then listed as a doubt."}, "known_errors": ["This sort missed our check against the temperatures at which chlorosilanes begin to exchange Cl for F on fluoride powders, which tests only an order. Over 14 cases, the path's highest point over the free reagent in r²SCAN+rVV10 put 16 of 22 like pairs (73%) in the measured order, where the mark was 75% and chance gives 50%. No other reagent or sort of surface was tested. Si(CH₃)₄, which doesn't react, lay above SiCl₄ on 5 of the 5 fluorides that have both values, where the mark was 5 of 6. No single step's measured barrier was found.", "A search with twice the effort and another seed led DFT to a highest saddle or a product over 0.1 eV lower in 8 of 28 repeated cases (by up to 1.19 eV), and to another sort of outcome in 3. On bare oxides alone, it found a lower one in 4 of 7. A finer k-mesh changed 14 cases' energies by 0.003 eV on average (0.4% of their mean size), and by at most 0.01.", "Molecules and crystals passed our check of the changes between like cases, against measured or tabulated enthalpies, which include the vibrations that these energies lack. r²SCAN+rVV10's mean errors, with their shares of the enthalpies' mean size, were 0.17 eV (5%) for 19 sublimations of halides, 0.10 eV (9%) for 13 gaseous dimers and adducts, 0.31 eV (33%) for 9 gas reactions that each exchange two to four F for Cl (half of it from InF₃ alone) and 0.33 eV (35%) for 4 reactions that form gaseous acetylacetonates. In the first two groups its values mostly lie above the enthalpies. On r²SCAN+rVV10's structures the four shares were 4, 8, 50 and 52% in HSE06-D3(BJ); 11, 10, 39 and 46% in rev-vdW-DF2; 43, 42, 41 and 53% in RPBE; 4, 5, 35 and 24% in ωB97M-V.", "Energies are electronic ones, extrapolated to no smearing, with no zero-point, thermal or entropy terms and no spin–orbit coupling. They hold for this slab and coverage, and the slab's size wasn't varied for this case."], "doubts": ["Some of these results are doubtful; see the notes after them."], "reacting_bonds": {"site_and_mechanism": "Sn goes to a terminal F of the same Al atom", "bonds_to_form": ["Cl200–Al193", "Sn197–F195"], "bonds_to_break": ["Sn197–Cl200"], "bonds_free_to_break_or_stay": ["F195–Al193"]}, "outcome": "One saddle was found on the path. The step's largest rise is from the adsorbed complex to the products apart.", "values": [{"quantity": "barrier", "definition": "The energy of the saddle less that of the adsorbed complex. The path itself starts 0.04 eV above the latter, and no barrier between those two was calculated.", "eV": {"r²SCAN+rVV10": 1.97, "HSE06-D3(BJ)": 1.85, "rev-vdW-DF2": 1.69, "RPBE": 0.91, "ωB97M-V": 1.87}, "agreement": "The slab's 4 methods with dispersion span 0.28 eV, or 14% of r²SCAN+rVV10's value.", "zero_point_term_to_add_eV": {"r²SCAN+rVV10": -0.03}}, {"quantity": "saddle's energy from the gas", "definition": "The energy of the saddle less that of the reactants apart. It's negative where the saddle lies below the gas's level.", "eV": {"r²SCAN+rVV10": 0.44, "HSE06-D3(BJ)": 0.5, "rev-vdW-DF2": 0.57, "RPBE": 1.08, "ωB97M-V": 0.46}, "agreement": "The slab's 4 methods with dispersion agree on the sign, and span 0.13 eV, or 30% of r²SCAN+rVV10's value. RPBE, without dispersion, has the same sign as r²SCAN+rVV10.", "zero_point_term_to_add_eV": {"r²SCAN+rVV10": 0.0}}, {"quantity": "reverse barrier", "definition": "The energy of the saddle less that of the path's end.", "eV": {"r²SCAN+rVV10": 1.85, "HSE06-D3(BJ)": 1.74, "rev-vdW-DF2": 1.55, "RPBE": 1.04, "ωB97M-V": 1.78}, "agreement": "The slab's 4 methods with dispersion span 0.30 eV, or 16% of r²SCAN+rVV10's value.", "zero_point_term_to_add_eV": {"r²SCAN+rVV10": -0.02}}, {"quantity": "largest rise", "definition": "Each method's own largest rise from one state to a later one, between the reactants and the products, among the states that it calculated. In r²SCAN+rVV10 it's from the adsorbed complex to the products apart.", "eV": {"r²SCAN+rVV10": 2.16, "HSE06-D3(BJ)": 2.01, "rev-vdW-DF2": 1.77, "RPBE": 1.08, "ωB97M-V": 2.05}, "agreement": "The slab's 4 methods with dispersion span 0.39 eV, or 18% of r²SCAN+rVV10's value.", "zero_point_term_to_add_eV": {"r²SCAN+rVV10": -0.04}}, {"quantity": "adsorption energy", "definition": "The energy of the adsorbed complex less that of the reactants apart. It's negative where the gas binds. That state is a chemically bound adduct, with Sn197–F182 formed. Only places near the reacting sites were searched.", "eV": {"r²SCAN+rVV10": -1.53, "HSE06-D3(BJ)": -1.35, "rev-vdW-DF2": -1.12, "RPBE": 0.16, "ωB97M-V": -1.41}, "agreement": "The slab's 4 methods with dispersion agree on the sign, and span 0.41 eV, or 27% of r²SCAN+rVV10's value. RPBE, without dispersion, has the opposite sign to r²SCAN+rVV10.", "zero_point_term_to_add_eV": {"r²SCAN+rVV10": 0.03}}, {"quantity": "reaction energy", "definition": "The energy of the products apart less that of the reactants apart. It's negative where the step releases energy. The surface after was relaxed from this path's end, and may not be in its lowest form.", "eV": {"r²SCAN+rVV10": 0.64, "HSE06-D3(BJ)": 0.65, "rev-vdW-DF2": 0.65, "RPBE": 0.6, "ωB97M-V": 0.64}, "agreement": "The slab's 4 methods with dispersion agree on the sign, and span 0.01 eV, or 2% of r²SCAN+rVV10's value. RPBE, without dispersion, has the same sign as r²SCAN+rVV10.", "zero_point_term_to_add_eV": {"r²SCAN+rVV10": -0.01}}, {"quantity": "reaction energy before anything leaves", "definition": "The energy of the path's end less that of the reactants apart.", "eV": {"r²SCAN+rVV10": -1.41, "HSE06-D3(BJ)": -1.25, "rev-vdW-DF2": -0.98, "RPBE": 0.04, "ωB97M-V": -1.32}, "agreement": "The slab's 4 methods with dispersion agree on the sign, and span 0.43 eV, or 30% of r²SCAN+rVV10's value. RPBE, without dispersion, has the opposite sign to r²SCAN+rVV10.", "zero_point_term_to_add_eV": {"r²SCAN+rVV10": 0.02}}, {"quantity": "desorption energy of what leaves", "definition": "The energy of the products apart less that of the path's end. It includes the surface's relaxation afterwards, and no barrier to it was searched for.", "eV": {"r²SCAN+rVV10": 2.04, "HSE06-D3(BJ)": 1.9, "rev-vdW-DF2": 1.63, "RPBE": 0.57, "ωB97M-V": 1.96}, "agreement": "The slab's 4 methods with dispersion agree on the sign, and span 0.41 eV, or 20% of r²SCAN+rVV10's value. RPBE, without dispersion, has the same sign as r²SCAN+rVV10.", "zero_point_term_to_add_eV": {"r²SCAN+rVV10": -0.04}}], "rate_constants": {"about": "log₁₀ of rates in s⁻¹ over one saddle at one site, by harmonic transition-state theory. Each takes its method's energies, and r²SCAN+rVV10's quantum vibrations of the atoms that the zero-point terms cover, with those under 50 cm⁻¹ raised to that. The spread is that of the methods with dispersion. It isn't the whole error, since tunnelling, other paths, anharmonic motion and the other atoms' entropy are left out. None is given where a barrier is too low for the theory, or from a molecule that the method binds by under 3kT. They haven't been checked against measurements, and aren't rates of growth or etching.", "tables": [{"of": "From the gas over the saddle. It's for a free site and an ideal gas at 1 Torr, and holds while adsorbed molecules mostly desorb again. None is given where they would mostly fill the site. The products lie above this saddle, so the whole step can be far slower.", "rates": [{"celsius": 150, "log10_per_second": {"r²SCAN+rVV10": null, "HSE06-D3(BJ)": null, "rev-vdW-DF2": -6.7, "RPBE": -12.7, "ωB97M-V": null}}, {"celsius": 250, "log10_per_second": {"r²SCAN+rVV10": null, "HSE06-D3(BJ)": -4.6, "rev-vdW-DF2": -5.2, "RPBE": -10.1, "ωB97M-V": null}}, {"celsius": 350, "log10_per_second": {"r²SCAN+rVV10": -3.2, "HSE06-D3(BJ)": -3.6, "rev-vdW-DF2": -4.2, "RPBE": -8.3, "ωB97M-V": -3.3}, "spread_in_decades": 1.0}]}, {"of": "From the adsorbed complex over the saddle. The molecule can desorb instead, so this doesn't rank gases by how readily they react. The products lie above this saddle, so the whole step can be far slower.", "rates": [{"celsius": 150, "log10_per_second": {"r²SCAN+rVV10": -9.9, "HSE06-D3(BJ)": -8.5, "rev-vdW-DF2": -6.6, "RPBE": null, "ωB97M-V": -8.7}, "spread_in_decades": 3.3}, {"celsius": 250, "log10_per_second": {"r²SCAN+rVV10": -5.4, "HSE06-D3(BJ)": -4.3, "rev-vdW-DF2": -2.7, "RPBE": null, "ωB97M-V": -4.4}, "spread_in_decades": 2.7}, {"celsius": 350, "log10_per_second": {"r²SCAN+rVV10": -2.4, "HSE06-D3(BJ)": -1.4, "rev-vdW-DF2": -0.1, "RPBE": null, "ωB97M-V": -1.6}, "spread_in_decades": 2.3}]}, {"of": "Backwards from the path's end over the saddle. The molecule can desorb instead, so this doesn't rank gases by how readily they react.", "rates": [{"celsius": 150, "log10_per_second": {"r²SCAN+rVV10": -8.8, "HSE06-D3(BJ)": -7.5, "rev-vdW-DF2": -5.3, "RPBE": 0.8, "ωB97M-V": -8.0}, "spread_in_decades": 3.5}, {"celsius": 250, "log10_per_second": {"r²SCAN+rVV10": -4.6, "HSE06-D3(BJ)": -3.6, "rev-vdW-DF2": -1.7, "RPBE": 3.2, "ωB97M-V": -3.9}, "spread_in_decades": 2.9}, {"celsius": 350, "log10_per_second": {"r²SCAN+rVV10": -1.8, "HSE06-D3(BJ)": -0.9, "rev-vdW-DF2": 0.7, "RPBE": 4.8, "ωB97M-V": -1.2}, "spread_in_decades": 2.5}]}]}, "states": {"about": "All of these are r²SCAN+rVV10's, unless a key names another method. An atom's number is its place in the cell, and a bonded neighbour is any atom within about 1.3 times the sum of the covalent radii, which at a saddle can be a mere contact. Energies count from the surface before the step, with any arriving gas far away. An imaginary wavenumber is from DFT's curvature along a direction that the optimiser's model gave, so its size is a lower limit. A slab's gap and edges are those of the whole thin slab at its k-points, surface states and underside included, so they aren't the material's own. Where a molecule has no bound empty level, its LUMO is a state of its box. The dipole is the whole cell's, and is positive where its positive end is on top.", "in_order": [{"state": "the surface before the step", "is": "a minimum", "lengths_Å": {"F195–Al193": 1.63}, "bonded_neighbours_Å": {"Al193": "F195 1.63, F181 1.83, F196 1.84, F194 1.84, F183 1.85", "F195": "Al193 1.63"}, "bader_charges_e": {"Al193": 2.64, "F195": -0.86}, "gap_eV": {"r²SCAN+rVV10": 6.67, "HSE06-D3(BJ)": 8.11}, "band_edges_from_the_vacuum_eV": {"r²SCAN+rVV10": {"highest_filled": -9.94, "lowest_empty": -3.27}, "HSE06-D3(BJ)": {"highest_filled": -11.13, "lowest_empty": -3.02}}, "dipole_e_Å": 0.18}, {"state": "the arriving gas", "is": "a molecule of SnCl₄", "lengths_Å": {"Sn197–Cl200": 2.3}, "bonded_neighbours_Å": {"Sn197": "Cl198 2.29, Cl199 2.29, Cl200 2.30, Cl201 2.30", "Cl200": "Sn197 2.30"}, "bader_charges_e": {"Sn197": 2.08, "Cl200": -0.52}, "homo_lumo_gap_eV": {"r²SCAN+rVV10": 4.75, "HSE06-D3(BJ)": 5.72}}, {"state": "the adsorbed complex", "is": "a minimum off the path, the lowest that was found with the gas whole, which may lie at another site", "energy_eV": -1.53, "lengths_Å": {"Sn197–Cl200": 2.29, "Sn197–F182": 2.13, "Cl199–Al42": 2.47}, "bonded_neighbours_Å": {"Al42": "F167 1.77, F164 1.77, F166 1.79, F168 1.80, F165 1.80, Cl199 2.47", "F182": "Al46 1.76, Sn197 2.13", "Sn197": "F182 2.13, Cl200 2.29, Cl198 2.29, Cl201 2.44, Cl199 2.44", "Cl199": "Sn197 2.44, Al42 2.47", "Cl200": "Sn197 2.29"}, "bader_charges_e": {"Al42": 2.65, "F182": -0.84, "Sn197": 2.19, "Cl199": -0.59, "Cl200": -0.5, "sum over the atoms from the gas": 0.04}, "gap_eV": {"r²SCAN+rVV10": 3.65, "HSE06-D3(BJ)": 4.64}, "dipole_e_Å": 0.63, "other_bonds_since_the_reactants": "Al42–Cl199, Al44–Cl201 and F182–Sn197 formed"}, {"state": "the path's start", "is": "a minimum", "energy_eV": -1.49, "lengths_Å": {"Cl200–Al193": 5.76, "Sn197–F195": 5.3, "Sn197–Cl200": 2.45, "F195–Al193": 1.63}, "other_bonds_since_the_reactants": "Al17–Cl200, Al42–Cl199 and F179–Sn197 formed"}, {"state": "the saddle", "is": "a saddle", "energy_eV": 0.44, "lengths_Å": {"Cl200–Al193": 2.14, "Sn197–F195": 1.96, "Sn197–Cl200": 3.0, "F195–Al193": 2.26}, "angles_deg": {"Sn197–Cl200–Al193": 87, "F195–Al193–Cl200": 78, "Cl200–Sn197–F195": 64, "Al193–F195–Sn197": 118}, "imaginary_wavenumber_per_cm": 49, "bonded_neighbours_Å": {"Al193": "F183 1.85, F194 1.86, F181 1.88, F196 1.91, F195 2.26, Cl200 2.14", "F195": "Sn197 1.96, Al193 2.26", "Sn197": "F195 1.96, Cl199 2.29, Cl201 2.29, Cl198 2.29, Cl200 3.00", "Cl200": "Al193 2.14, Sn197 3.00"}, "bader_charges_e": {"Al193": 2.62, "F195": -0.76, "Sn197": 2.22, "Cl200": -0.77}, "gap_eV": {"r²SCAN+rVV10": 4.4, "HSE06-D3(BJ)": 5.39}, "dipole_e_Å": 0.65}, {"state": "the path's end", "is": "a minimum", "energy_eV": -1.41, "lengths_Å": {"Cl200–Al193": 2.07, "Sn197–F195": 2.06, "Sn197–Cl200": 6.19, "F195–Al193": 5.43}, "bonded_neighbours_Å": {"Al193": "F181 1.84, F196 1.85, F194 1.85, F183 1.85, Cl200 2.07", "F195": "Al16 1.82, Sn197 2.06", "Sn197": "F195 2.06, F178 2.17, Cl199 2.29, Cl201 2.29, Cl198 2.32", "Cl200": "Al193 2.07"}, "bader_charges_e": {"Al193": 2.6, "F195": -0.82, "Sn197": 2.29, "Cl200": -0.81}, "gap_eV": {"r²SCAN+rVV10": 3.97, "HSE06-D3(BJ)": 4.97}, "dipole_e_Å": 0.56, "other_bonds_since_the_reactants": "Al16–F195 and F178–Sn197 formed"}, {"state": "the surface after the step", "is": "a minimum", "lengths_Å": {"Cl200–Al193": 2.06}, "bonded_neighbours_Å": {"Al193": "F181 1.83, F194 1.85, F196 1.85, F183 1.86, Cl200 2.06", "Cl200": "Al193 2.06"}, "bader_charges_e": {"Al193": 2.6, "Cl200": -0.8}, "gap_eV": {"r²SCAN+rVV10": 5.62, "HSE06-D3(BJ)": 6.56}, "band_edges_from_the_vacuum_eV": {"r²SCAN+rVV10": {"highest_filled": -8.82, "lowest_empty": -3.2}, "HSE06-D3(BJ)": {"highest_filled": -9.51, "lowest_empty": -2.95}}, "dipole_e_Å": 0.25}, {"state": "the leaving gas", "is": "a molecule of SnCl₃F", "lengths_Å": {"Sn197–F195": 1.9}, "bonded_neighbours_Å": {"F195": "Sn197 1.90", "Sn197": "F195 1.90, Cl199 2.29, Cl201 2.29, Cl198 2.29"}, "bader_charges_e": {"F195": -0.69, "Sn197": 2.24}, "homo_lumo_gap_eV": {"r²SCAN+rVV10": 4.89, "HSE06-D3(BJ)": 5.87}}]}, "structures": {"about": "Positions in Å of the reacting groups and the atoms that hold them, with the vacuum along +z. The minima and saddles are r²SCAN+rVV10's. The slab is periodic in its plane, so two bonded atoms may be printed a cell apart.", "the path's start": "Al16 -2.96 3.88 14.63; Al17 7.34 0.36 14.72; Al42 3.73 -3.09 14.69; F178 -3.32 0.88 16.50; F179 7.05 -2.81 16.49; F181 3.48 0.87 16.33; F183 1.03 3.39 16.57; Al193 2.29 2.09 16.96; F194 1.06 0.84 16.39; F195 2.34 2.03 18.59; F196 3.59 3.28 16.41; Sn197 6.03 -1.73 17.97; Cl198 4.63 -0.21 18.98; Cl199 4.26 -3.19 17.15; Cl200 7.63 -0.07 17.14; Cl201 7.13 -2.90 19.59", "the saddle": "Al16 -2.94 3.87 14.64; Al17 7.32 0.40 14.54; Al42 3.68 -3.09 14.52; F178 -3.34 0.88 16.49; F179 6.89 -2.66 16.51; F181 3.48 0.83 16.37; F183 1.10 3.39 16.56; Al193 2.24 2.04 17.10; F194 1.11 0.75 16.39; F195 0.40 1.96 18.40; F196 3.55 3.24 16.40; Sn197 0.46 0.79 19.98; Cl198 -1.80 0.44 20.13; Cl199 1.44 -1.19 19.38; Cl200 3.08 1.94 19.06; Cl201 1.09 1.80 21.93", "the path's end": "Al16 -2.93 3.83 14.81; Al17 7.32 0.39 14.56; Al42 3.68 -3.08 14.52; F178 -3.26 0.84 16.51; F179 6.91 -2.64 16.51; F181 3.50 0.84 16.39; F183 1.04 3.37 16.56; Al193 2.28 2.07 17.01; F194 1.07 0.81 16.40; F195 -2.96 3.41 16.59; F196 3.57 3.26 16.44; Sn197 -3.81 2.25 18.07; Cl198 -5.76 1.02 17.97; Cl199 -1.98 1.41 19.16; Cl200 2.30 2.00 19.08; Cl201 -4.37 4.14 19.24"}, "notes_on_the_results": {"doubts": ["DFT also converged a saddle 0.42 eV lower, on a proposed path that it didn't follow. That may belong to only a part of the step or lead to a poorer product, or the barrier may be that much lower."]}, "run_times": ["search for a molecule's low forms with the learned potential OrbMol-v2, 2 runs (5 atoms): 13 to 14 s each on 8 vCPUs (AMD EPYC).", "search for the step's paths with the learned potential PET-MAD and D3(BJ) (201 atoms): 7,210 s on 16 vCPUs (AMD EPYC).", "r²SCAN+rVV10 relaxation, with the learned potential PET-MAD choosing the steps, 10 runs (196 to 201 atoms): 79 to 391 s each on 16 vCPUs (AMD EPYC, Intel Xeon).", "r²SCAN+rVV10 single point, with a search for lower electronic states, 13 runs (196 to 201 atoms): 96 to 258 s each on 16 vCPUs (AMD EPYC, AMD EPYC 9755, Intel Xeon, Intel Xeon 6975P-C).", "r²SCAN+rVV10 relaxation of a molecule in the DFT code, with the learned potential PET-MAD choosing the steps, 3 runs (5 atoms): 15 to 17 s each on 8 vCPUs (AMD EPYC).", "r²SCAN+rVV10 single point of a molecule in the DFT code, with a search for lower electronic states, 5 runs (5 atoms): 20 to 41 s each on 8 vCPUs (AMD EPYC, AMD EPYC 9755).", "r²SCAN+rVV10 search for saddles and their ends in the DFT code, with the learned potential PET-MAD choosing the steps (201 atoms): 2,344 s on 16 vCPUs (AMD EPYC).", "rev-vdW-DF2 single point of a molecule in the DFT code, with a search for lower electronic states, 4 runs (5 atoms): 17 to 21 s each on 8 vCPUs (AMD EPYC).", "RPBE single point of a molecule in the DFT code, with a search for lower electronic states, 4 runs (5 atoms): 9 to 12 s each on 8 vCPUs (AMD EPYC).", "HSE06-D3(BJ) single point of a molecule in the DFT code, with a search for lower electronic states, 2 runs (5 atoms): 20 s each on 8 vCPUs (AMD EPYC).", "ωB97M-V single point of a molecule in the DFT code, with a search for lower electronic states, 2 runs (5 atoms): 42 to 51 s each on 8 vCPUs (AMD EPYC).", "rev-vdW-DF2 single point, with a search for lower electronic states, 3 runs (196 atoms): 75 to 115 s each on 16 vCPUs (AMD EPYC).", "RPBE single point, with a search for lower electronic states, 3 runs (196 atoms): 58 to 93 s each on 16 vCPUs (AMD EPYC, Intel Xeon).", "HSE06-D3(BJ) single point, with a search for lower electronic states, 3 runs (196 atoms): 17 to 22 s each on one H200.", "ωB97M-V single point, with a search for lower electronic states (196 atoms): 44 s on one H100.", "rev-vdW-DF2 single points on 4 structures in the DFT code, with a search for lower electronic states (201 atoms): 510 s on 16 vCPUs (Intel Xeon).", "RPBE single points on 4 structures in the DFT code, with a search for lower electronic states (201 atoms): 342 s on 16 vCPUs (Intel Xeon).", "HSE06-D3(BJ) single points on 4 structures in the DFT code, with a search for lower electronic states (201 atoms): 78 s on one H100.", "ωB97M-V single points on 4 structures in the DFT code, with a search for lower electronic states (201 atoms): 189 s on one H100.", "r²SCAN+rVV10 force constants by finite differences in the DFT code, 5 runs (196 to 201 atoms): 732 to 2,342 s each on 16 vCPUs (AMD EPYC, AMD EPYC 9755, Intel Xeon, Intel Xeon 6975P-C).", "r²SCAN+rVV10 force constants by finite differences in the DFT code, 2 runs (5 atoms): 98 to 127 s each on 8 vCPUs (AMD EPYC, AMD EPYC 9755).", "search for bound states with the learned potential PET-MAD and D3(BJ) (201 atoms): 630 s on 16 vCPUs (Intel Xeon).", "ωB97M-V single point, with a search for lower electronic states, 2 runs (196 atoms): 52 s each on one H200.", "search for low forms with the learned potential PET-MAD and D3(BJ) (196 atoms): 1,807 s on 16 vCPUs (Intel Xeon).", "r²SCAN+rVV10 relaxation of a molecule in the DFT code, with the learned potential OrbMol-v2 choosing the steps, 2 runs (5 atoms): 16 to 20 s each on 16 vCPUs (AMD EPYC).", "HSE06-D3(BJ) single point of a molecule in the DFT code, with a search for lower electronic states, 2 runs (5 atoms): 8 to 11 s each on one H200.", "ωB97M-V single point of a molecule in the DFT code, with a search for lower electronic states, 2 runs (5 atoms): 11 to 16 s each on one H200."]}